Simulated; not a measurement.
{"formula": "Sr2NbMoO6", "space_group": "C2/m", "property": "magnetic ordering temperature, exchange couplings and magnons", "method": {"name": "r²SCAN linear response, with a classical Monte Carlo", "program": "The DFT code and UppASD 6.0.2", "known_error": "On insulators it came within a fifth of the measured ordering temperature for 10 of 16 in our first test, but within a quarter for only 3 of 11 in a second, where it gave 0.5 to 5 times the measured one."}, "notes": ["These values belong to the calculated collinear order, which may well not be the real one, and another order would have others.", "The spins are turned slightly, with all the electrons free to relax, and the energy is mapped on E = −Σ J e·e over pairs of unit vectors, so a positive J favours parallel spins.", "The response is on a k-mesh of 96 points, with 212 empty bands and a smearing of 0.05 eV.", "The response leaves out the U with which the crystal was relaxed.", "The model leaves out anisotropy, which can hold a collinear order against a small gain.", "The Curie–Weiss temperature is much rougher than an ordering temperature, and can have the wrong sign where couplings compete.", "A coupling's neighbours are the number of such pairs that an atom of its first site has, on average.", "With the same couplings, quantum spins S would have mean-field and Curie–Weiss temperatures (S + 1)/S times as large as these classical ones.", "The remaining notes are on the crystal's structure and ground state.", "A non-collinear magnetic order, of which none was calculated, may be lower.", "The gap in r²SCAN+U may be too narrow, but a U on Mo or W can also open a gap in a crystal that is really a metal.", "r²SCAN+U can choose the wrong magnetic order, or give one to a crystal that really has none."], "caution": "Some of these results are doubtful; see the notes after them.", "structure": {"cell": {"a": 9.859, "b": 5.691, "c": 5.743, "beta": 125.45}, "sites": [["Sr", "4i", 0.25, 0, 0.7558], ["Nb", "2a", 0, 0, 0], ["Mo", "2d", 0, 0.5, 0.5], ["O", "4i", 0.2423, 0, 0.3087], ["O", "8j", 0.0356, 0.2443, 0.7937]], "relaxed_in": "r²SCAN+U (U = 2.7 eV on Mo)", "starting_structure": "a calculated one, made by putting other elements into a structure from the Materials Project or the Crystallography Open Database and relaxing it with the learned potential PET-OMat"}, "values": {"neel_temperature_K": null, "mean_field_temperature_K": null, "curie_weiss_temperature_K": -615, "model_keeps_the_order": false, "magnon_bandwidth_meV": null, "mean_spins_with_what_they_induce_μB": {"Mo": 2.79}, "chief_couplings": [{"pair": "Mo–Mo", "distance_Å": 5.7, "neighbours": 4, "spins": "parallel", "J_meV": -22.5}, {"pair": "Mo–Mo", "distance_Å": 5.7, "neighbours": 6, "spins": "opposed", "J_meV": -9.7}, {"pair": "Mo–Mo", "distance_Å": 5.74, "neighbours": 2, "spins": "opposed", "J_meV": -9.5}, {"pair": "Mo–Mo", "distance_Å": 8.03, "neighbours": 2, "spins": "parallel", "J_meV": 1.7}, {"pair": "Mo–Mo", "distance_Å": 8.08, "neighbours": 2, "spins": "parallel", "J_meV": 1.9}, {"pair": "Mo–Mo", "distance_Å": 8.08, "neighbours": 2, "spins": "parallel", "J_meV": 1.2}]}, "ground_state": {"method": "r²SCAN+U", "program": "dft", "energy_above_hull_meV_per_atom": 0, "magnetic_order": "antiferromagnetic"}, "notes_on_the_results": {"notes": ["In this calculation it is an insulator. That is judged on a k-mesh, between whose points so narrow a gap may close.", "All of one atom's couplings add up to: Mo +0.19 meV. In such a sum each counts as positive where it favours this order. The model fades them out between 7 and 14 Å, and each sum is of the faded ones, though the chief couplings are given whole. Couplings that aren't listed change these sums markedly. Pairs that the crystal's symmetry relates have different couplings in this order, which no Heisenberg model on a rigid lattice would give. The couplings are therefore averaged, and then add up to: Mo +52.4 meV. In the model, parallel spins lie 106 meV per spin above this order, with the structure held.", "Cooled in UppASD, the model ends in another collinear order, 23 meV per spin below this order. That gain is 46.3% of the cooled state's energy. In that state the Mo–Mo pairs at 5.70 Å that are parallel in this order have a mean cosine of −1.00, and the Mo–Mo pairs at 5.70 Å that are opposed in this order have a mean cosine of −0.33. That is for the averaged couplings. With those that were calculated, a small turn lowers this order's energy markedly, so a canted state or another order may lie lower.", "In a classical Monte Carlo (UppASD) the cooled state orders at 270 K, against 378 K in mean field. Since that state isn't the collinear order that was calculated, neither of its temperatures is given as a value. Couplings from small turns may not hold so far from the calculated order, so they suggest only that turning some spins would lower it.", "The remaining notes are on the crystal's structure and ground state.", "The lowest calculated mixture of competing phases rests on the fitted energy of Mo, with which that metal's compounds are usually off by 0.1 eV for each of its atoms, and seldom by over 0.3. Alloys and other metal-rich compounds of Mo are left out in r²SCAN+U, and one of them might lower the mixture.", "In its magnetic order, a distortion shifts atoms by up to 0.04 Å, which is averaged out in the structure that is given."]}, "run_times": {"this_property": ["r²SCAN single point (20 atoms, 60 k-points, spin-polarised, light settings): 8 s on 16 vCPUs (AMD EPYC).", "r²SCAN single point with exchange couplings (20 atoms, 96 k-points, spin-polarised): 5.6 min on 16 vCPUs (AMD EPYC).", "UppASD, classical Heisenberg Monte Carlo temperature scan with the model's ground state (2 spins and 84 couplings per cell, supercells of some thousands of spins): 27 s on 16 vCPUs (AMD EPYC).", "Together these used 99 vCPU-minutes."]}}